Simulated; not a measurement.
{"formula": "CsAmNb2O7", "space_group": "Pmc2_1", "property": "magnetic ground state among collinear orders", "method": {"name": "r²SCAN", "program": "dft", "known_error": "On compounds of Ce, Yb and the actinides in our tests, it told rightly whether a magnet has a net moment or is an antiferromagnet in 29 of 41, and gave moments to 30 of 43 that have no magnetic order."}, "notes": ["The moments are spins alone, and a site's is that within a sphere whose radius is about 0.4 of its atom's shortest bond.", "A label such as O1 counts that element's sites, in the structure's order.", "The values with spin–orbit coupling rest on a further run, with no atom moved and the spins started along c. All the others leave it out.", "Nearly all the compounds of Am from which the hull is built are copies of like elements' compounds, so a missing competing phase is likelier than usual.", "A partly filled 5f shell has several states in r²SCAN, and a calculation can end in one that is up to 0.1 eV per atom above the lowest, with another gap and another ranking of the magnetic orders. In our tests against measurement, r²SCAN bound trivalent americium too weakly, by about 0.8 eV for each Am atom, and tetravalent by 0.4. So it can make americium divalent where it really isn't.", "The moments on americium are the spins alone, without the orbital moment. In trivalent americium, the usual kind, the orbital moment cancels the spin, so americium may really have no moment.", "r²SCAN puts the filled 5f levels of americium too high and the empty ones too low, so the real gap may be much wider than r²SCAN's, as it was by 1.5 to 2 eV in our tests of three dioxides."], "caution": "Some of these results are doubtful; see the notes after them.", "values": {"magnetic_order": "ferromagnetic", "kind_of_order_is_decided_in_this_method": false, "net_moment_μB_per_formula_unit": 6.0, "magnetisation_T": 0.42, "site_moments_μB": {"Am": 5.41, "O1": -0.03}, "with_spin_orbit": {"sizes_of_spin_moments_μB": {"Am": 5.22}, "net_spin_moment_μB_per_formula_unit": 5.83}, "without_it_on_the_same_k_points": {"sizes_of_spin_moments_μB": {"Am": 5.41}, "net_spin_moment_μB_per_formula_unit": 6.0}, "list_of_orders": [{"order": "spins opposed in none of the Am–Am pairs at 3.81 Å, none at 3.89 Å and all at 11.35 Å", "energy_meV_per_magnetic_atom": 0.0}, {"order": "parallel spins", "energy_meV_per_magnetic_atom": 0}, {"order": "spins opposed in all of the Am–Am pairs at 3.81 Å, all at 3.89 Å and all at 11.35 Å", "energy_meV_per_magnetic_atom": 1.9}, {"order": "spins opposed in all of the Am–Am pairs at 3.81 Å, all at 3.89 Å and none at 11.35 Å", "energy_meV_per_magnetic_atom": 1.9}]}, "structure": {"cell": {"a": 11.345, "b": 5.426, "c": 5.457}, "sites": [["Cs", "2a", 0, 0.2391, 0], ["Am", "2b", 0.5, 0.2451, 0.0222], ["Nb", "4c", 0.2985, 0.2495, 0.4881], ["O", "2b", 0.5, 0.1778, 0.4602], ["O", "4c", 0.1445, 0.2936, 0.4963], ["O", "4c", 0.312, 0.058, 0.1698], ["O", "4c", 0.3536, 0.4614, 0.7645]], "relaxed_in": "r²SCAN", "starting_structure": "a guess, made by putting other elements into another crystal's structure, with its cell estimated from like compounds, by learned potentials and a fit to DFT's volumes"}, "ground_state": {"method": "r²SCAN", "program": "dft", "energy_above_hull_meV_per_atom": 15}, "notes_on_the_results": {"notes": ["By their coarse meshes of k-points, the list's energies can be several meV off.", "The magnetic order is undecided, since the lowest states are too close to rank with confidence. One of them has opposed spins and no net moment, and the values are for another.", "This is the lowest state found from 12 collinear starts. The list's distances and energies, per Am, are from rougher runs with fewer k-points, on the structure relaxed from parallel spins. With the full k-points, and relaxed only where that promised a gain, the best other state lies within 0.1 meV per Am of it. In the rougher runs, an opposed order at +3.1 meV per Am has a gap in r²SCAN that is 0.16 eV wider than parallel spins'. The list leaves out further states, from +2.1 up."]}}